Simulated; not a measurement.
{"formula": "Cs3MnBr7", "space_group": "P4/mbm", "property": "Bader charges", "method": {"name": "r²SCAN+U+rVV10 (U = 1.7 eV on Mn), with Bader's analysis of the density", "program": "our DFT code", "known_error": "In our tests on over 100 crystals, our DFT code's and VASP's mean charges of an element differed by 0.01 e in the median, and by about 0.3 e at most, in perchlorates, where our DFT code's match a calculation with all the electrons."}, "notes": ["Sites are numbered by element in the order of the structure's list, and are given only where an element's atoms differ by 0.05 e or more.", "A Bader charge is not an oxidation state: in a salt it's usually smaller, and in an alloy it also counts how the atoms share the space.", "Our own script averages the atoms' charges, and gives any maximum of the density on a bond between two like atoms of a non-metal or metalloid to those atoms.", "The remaining notes are on the crystal's structure and ground state.", "In our tests on five chlorides and bromides, the gap in r²SCAN with a U was up to 1.5 eV too narrow.", "r²SCAN+U+rVV10 can choose the wrong magnetic order, or give one to a crystal that really has none."], "values": {"mean_charges_e": {"Cs": 0.86, "Mn": 1.44, "Br": -0.57}, "charges_of_unlike_sites_e": {"Br1": -0.83, "Br2": -0.53, "Br3": -0.53}, "mean_basin_volumes_Å3": {"Cs": 39.0, "Mn": 9.7, "Br": 38.3}}, "structure": {"cell": {"a": 10.298, "c": 7.451}, "sites": [["Cs", "2a", 0, 0, 0], ["Cs", "4h", 0.1763, 0.6763, 0.5], ["Mn", "2d", 0, 0.5, 0], ["Br", "2b", 0, 0, 0.5], ["Br", "4g", 0.1698, 0.6698, 0], ["Br", "8k", 0.3806, 0.8806, 0.2358]], "relaxed_in": "r²SCAN+U+rVV10 (U = 1.7 eV on Mn)", "starting_structure": "a calculated one from the Alexandria database"}, "ground_state": {"method": "r²SCAN+U+rVV10", "program": "our DFT code", "energy_above_hull_meV_per_atom": 67, "magnetic_order": "ferromagnetic"}, "run_times": {"this_property": ["Our DFT code, r²SCAN+U+rVV10 single point with Bader charges (22 atoms, 72 k-points, spin-polarised): 2.0 min on 16 vCPUs (Intel Xeon)."]}}